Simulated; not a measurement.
{"formula": "C14H20Cl2N2Na2O7S2", "space_group": "C2", "property": "large polarons", "method": {"name": "r²SCAN+rVV10, by Fröhlich's model and Feynman's solution of it, from the band masses, the Born charges and the vibrations at Γ, with the response to a field in r²SCAN", "program": "dft", "known_error": "In our tests on six simple semiconductors and halides, the electrons' coupling lay within 20% of the value that follows from measurements in five (listed by Devreese, arXiv:cond-mat/0004497) and was half of it in CuCl (whose measured phonon we took from memory), and holes, edges of d or f bands and compounds of Pb, Bi or Po weren't tested."}, "notes": ["Masses are in electron masses, at the polar phonons' energy from each band edge, and α is the Fröhlich coupling. The model leaves out short-range forces, which can trap a carrier whatever its α.", "Here k is in the reciprocal vectors of the cell that is given.", "The remaining notes are on the crystal's structure and ground state.", "The gap in r²SCAN+rVV10 is typically 20 to 30% too narrow, by our tests."], "structure": {"cell": {"a": 10.746, "b": 6.477, "c": 14.363, "beta": 100.43}, "sites": [["Na", "4c", 0.1442, -0.002, 0.9748], ["C", "4c", 0.0427, 0.8678, 0.6962], ["C", "4c", 0.0972, 0.8837, 0.3361], ["C", "4c", 0.1398, 0.4165, 0.5971], ["C", "4c", 0.146, 0.9651, 0.4252], ["C", "4c", 0.1854, 0.8204, 0.2805], ["C", "4c", 0.1851, 0.3377, 0.6866], ["C", "4c", 0.2247, 0.4803, 0.5407], ["O", "2a", 0, 0.2732, 0], ["O", "4c", 0.0593, 0.8691, 0.1061], ["O", "4c", 0.2068, 0.6738, 0.9093], ["O", "4c", 0.2457, 0.1625, 0.8666], ["N", "4c", 0.0422, 0.529, 0.1683], ["H", "4c", 0.0165, 0.3663, 0.0546], ["H", "4c", 0.0385, 0.4295, 0.5734], ["H", "4c", 0.071, 0.7079, 0.7114], ["H", "4c", 0.0739, 0.955, 0.7612], ["H", "4c", 0.0929, 0.9259, 0.6421], ["H", "4c", 0.0803, 0.0181, 0.469], ["H", "4c", 0.1202, 0.2902, 0.7318], ["H", "4c", 0.1278, 0.6098, 0.8774], ["H", "4c", 0.1916, 0.5422, 0.4704], ["H", "4c", 0.2527, 0.7074, 0.8591], ["S", "4c", 0.1374, 0.7171, 0.1648], ["Cl", "4c", 0.1159, 0.3354, 0.2445]], "relaxed_in": "r²SCAN+rVV10", "starting_structure": "a measured one from the Crystallography Open Database"}, "values": {"electron_frohlich_coupling": 4.91, "electron_polaron_binding_meV": 218, "electron_polaron_mass_m_e": null, "hole_frohlich_coupling": null, "hole_polaron_binding_meV": null, "hole_polaron_mass_m_e": null, "mean_longitudinal_polar_phonon_meV": 41}, "ground_state": {"method": "r²SCAN+rVV10", "program": "dft", "energy_above_hull_meV_per_atom": 270, "magnetic_order": "none"}, "notes_on_the_results": {"notes": ["ε∞ is 2.72 and ε₀ is 3.87, and 1/ε∞ − 1/ε₀, as a mean over directions, is 0.109. The longitudinal polar modes that screen most lie between 14 and 132 meV. One mean stands for them only roughly.", "Electrons, at a point near k = (0.43, 0, 0.19): the conductivity mass is 5.6, and α uses ⟨√m⟩² = 5.0. Summed over the polar modes, α is 4.91, and with a mean phonon of 41 meV the length √(ħ/2mω) is 4.3 Å. The polaron is bound by 218 meV, and its mass is 23. By direction and band, the masses run from about 2.7 to 10 or more, so one mass stands for them only roughly. So heavy a carrier, with so short a length, may really be a small polaron, which this model doesn't describe. The band is no ellipsoid, and by a rough estimate its warping could change the polaron's mass by over a fifth. So the polaron's mass counts as no value.", "Holes, at a point near k = (0, 0.25, 0.5): by our interpolation, one of their bands is flat, or curves the other way, in some direction, so no mass is given, and the model isn't applied.", "Each band within 0.12 eV of an edge is calculated out to 0.4 Å⁻¹ from it, and interpolated smoothly between the calculated directions. The conductivity mass is from the carriers' mean squared speed in those bands, by Boltzmann's weights. Their kT is set to two fifths of the phonons' energy, so that a parabolic band's current would be carried at that energy.", "For the coupling and the range of masses, a band is taken as a parabola in each direction, which understates α and the polaron's mass where it flattens further out. Where it doesn't reach the phonons' energy, the parabola is fitted where it comes nearest to that, and is rough. In the coupling, a split-off band counts by its Boltzmann factor at 300 K, or is left out if it's over 0.04 eV away and flat in some direction. A polaron's mass is the conductivity mass times the factor that Feynman's whole solution gives for the ellipsoid that best fits its band.", "The remaining notes are on the crystal's structure and ground state.", "Its volume ends 5% smaller than in the measured structure from which it began. The calculation leaves out thermal and zero-point expansion."]}, "run_times": {"this_property": ["r²SCAN+rVV10 finite-difference Γ-point phonons with their ground state (49 atoms, 24 k-points): 18 min on 16 vCPUs (Intel Xeon).", "r²SCAN DFPT permittivity and Born charges with their ground state (49 atoms, 24 k-points, further k-points of its own for the field's response): 44 s on 16 vCPUs (Intel Xeon).", "r²SCAN+rVV10 single point with band energies, 4 runs (49 atoms, 24 k-points): from 13 s (bands at 5 k-points) to 2.2 min (bands at 196 k-points) on 16 vCPUs, summing to 3.9 min.", "Together these used 5.9 vCPU-hours."]}}